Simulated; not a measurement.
{"formula": "C13H15ClO7", "space_group": "P1", "property": "relaxed structure and formation energy", "method": {"name": "r²SCAN+rVV10", "program": "dft", "known_error": "On molecular and organic crystals with hydrogen in our tests, none with a Hubbard U, it put 14 formation energies 0.1 eV per atom below their measured enthalpies, and made volumes 5% too small, on average. Its competing phases and elements may have used any of our builds. Put on one zero, their energies agreed within 0.13 meV per atom in nine of ten, but about one magnetic run in fifty ended in another state."}, "notes": ["The hull is built from a list of measured and predicted phases of these elements, in the same method. Most of those were relaxed by a learned potential and then loosely by DFT, which in a few left the potential's cell as it was.", "The formation energy leaves out zero-point energy, which matters with so much hydrogen.", "The cohesive energy is relative to free atoms, and not to free molecules.", "An organic compound can lie far above the hull and still keep, since its bonds change only over high barriers.", "The groups are judged by their atoms' distances, and leave out bonds to metals.", "A label such as C1 counts that element's sites, in the structure's order.", "The formation energy is relative to graphite, H₂ molecules, O₂ molecules and Cl₂ molecules.", "Our list of phases has no other structure of this formula, so none was compared.", "In a crystal of molecules, the gap in r²SCAN+rVV10 was typically 35 to 45% narrower than by G₀W₀ in our tests."], "structure": {"cell": {"a": 4.926, "b": 5.506, "c": 12.62, "alpha": 98.57, "beta": 94, "gamma": 106.58}, "sites": [["C", "1a", 0, 0, 0], ["C", "1a", -0.0003, 0.2145, 0.451], ["C", "1a", 0.135, 1.0006, 0.2877], ["C", "1a", 0.5844, 0.7239, 0.5903], ["C", "1a", 0.7021, 0.4561, 0.3232], ["C", "1a", 0.7127, 0.4982, 0.4363], ["C", "1a", 0.84, 0.2351, 0.1598], ["C", "1a", 0.8415, 0.2904, 0.2742], ["C", "1a", 0.8589, 0.3777, 0.5001], ["C", "1a", 0.8821, 0.7113, 0.9592], ["C", "1a", 0.9005, 0.6452, 0.8396], ["C", "1a", 0.9814, 0.0769, 0.1164], ["C", "1a", 0.9917, 0.1693, 0.3381], ["H", "1a", -0.0093, 0.6069, 1.0053], ["H", "1a", 0.1215, 0.7295, 0.8253], ["H", "1a", 0.1121, 0.2504, 0.7667], ["H", "1a", 0.2247, 0.0561, 0.9854], ["H", "1a", 0.2279, -0.0066, 0.4603], ["H", "1a", 0.2172, 0.1596, 0.6595], ["H", "1a", 0.4663, 0.6803, 0.2999], ["H", "1a", 0.4658, 0.8621, 0.6058], ["H", "1a", 0.4853, 0.5527, 0.6241], ["H", "1a", 0.6138, 0.3087, 0.7839], ["H", "1a", 0.7221, 0.3192, 0.108], ["H", "1a", 0.7674, 0.7357, 0.7959], ["H", "1a", 0.8052, 0.8111, 0.6269], ["H", "1a", 0.8642, 0.409, 0.5871], ["H", "1a", 0.8905, 0.1033, 0.9531], ["O", "1a", 0.1296, 0.9619, 0.1792], ["O", "1a", 0.1467, 0.1015, 0.5125], ["O", "1a", 0.2687, 0.885, 0.3378], ["O", "1a", 0.2606, 0.1836, 0.7375], ["O", "1a", 0.5671, 0.5725, 0.2598], ["O", "1a", 0.5722, 0.662, 0.4764], ["O", "1a", 0.8235, 0.3773, 0.8008], ["Cl", "1a", 0.5121, 0.5955, 0.983]], "relaxed_in": "r²SCAN+rVV10", "before_relaxation": {"source": "a measured one from the Crystallography Open Database", "space_group": "P1", "cell": {"a": 5.024, "b": 5.568, "c": 12.881, "alpha": 99.39, "beta": 94.68, "gamma": 105.64}, "sites": [["C", "1a", 0, 0, 0], ["C", "1a", 0.0007, 0.2108, 0.4426], ["C", "1a", 0.1339, 0.9946, 0.2801], ["C", "1a", 0.5922, 0.722, 0.5809], ["C", "1a", 0.7049, 0.4487, 0.3194], ["C", "1a", 0.7188, 0.4924, 0.4285], ["C", "1a", 0.8404, 0.23, 0.1578], ["C", "1a", 0.8437, 0.2847, 0.2696], ["C", "1a", 0.8627, 0.3722, 0.492], ["C", "1a", 0.8919, 0.7142, 0.9558], ["C", "1a", 0.9093, 0.6499, 0.8381], ["C", "1a", 0.9796, 0.0739, 0.1123], ["C", "1a", 0.9909, 0.1629, 0.3337], ["H", "1a", 0.0041, 0.6283, 0.9936], ["H", "1a", 0.0974, 0.7295, 0.8252], ["H", "1a", 0.1699, 0.2536, 0.7582], ["H", "1a", 0.1939, 0.059, 0.9891], ["H", "1a", 0.2258, 0.0143, 0.4683], ["H", "1a", 0.2489, 0.1636, 0.6622], ["H", "1a", 0.4876, 0.6493, 0.292], ["H", "1a", 0.4923, 0.8446, 0.5985], ["H", "1a", 0.5115, 0.5728, 0.6087], ["H", "1a", 0.6599, 0.2936, 0.7892], ["H", "1a", 0.7399, 0.3035, 0.1151], ["H", "1a", 0.7843, 0.7211, 0.7999], ["H", "1a", 0.7841, 0.7936, 0.6114], ["H", "1a", 0.8648, 0.4005, 0.5652], ["H", "1a", 0.8961, 0.0858, 0.9597], ["O", "1a", 0.1271, 0.9563, 0.1751], ["O", "1a", 0.1468, 0.0998, 0.5055], ["O", "1a", 0.2651, 0.8808, 0.3302], ["O", "1a", 0.2779, 0.191, 0.731], ["O", "1a", 0.5669, 0.5624, 0.2557], ["O", "1a", 0.5759, 0.656, 0.4693], ["O", "1a", 0.8398, 0.385, 0.7974], ["Cl", "1a", 0.5331, 0.596, 0.9774]]}}, "values": {"formation_energy_eV_per_atom": -0.461, "energy_above_hull_meV_per_atom": 212, "cohesive_energy_eV_per_atom": 4.81, "band_gap_eV": 2.41, "gap_is_direct": false, "least_direct_gap_eV": 2.62, "density_g_per_cm3": 1.64, "volume_Å3_per_atom": 8.95, "magnetic_order": "none", "covalent_groups_of_non_metals_per_formula_unit": {"C13H13ClO6": 1, "H2O": 1}, "dimensions_of_bonding": 0, "is_polar": true, "nearest_neighbours_Å": {"H–O": 0.97, "C–H": 1.08, "C–O": 1.24, "C–C": 1.34, "C–Cl": 1.81}, "neighbours": {"C1": "2 H at 1.09 and 1.10 Å (108° apart) and 2 C at 1.48 and 1.52 Å (C–C–C 114°)", "C2, C5, C6 and C12": "1 O at 1.35 to 1.38 Å and 2 C at 1.34 to 1.48 Å", "C3": "2 O at 1.24 and 1.35 Å and 1 C at 1.42 Å", "C4": "3 H at 1.09 Å and 1 O at 1.42 Å", "C7 and C9": "1 H at 1.08 Å and 2 C at 1.34 to 1.43 Å (C–C–C 119 to 120°)", "C8 and C13": "3 C at 1.39 to 1.43 Å", "C10": "1 H at 1.09 Å, 2 C at 1.51 and 1.52 Å (C–C–C 111°) and 1 Cl at 1.81 Å", "C11": "2 H at 1.09 and 1.10 Å (108° apart), 1 O at 1.41 Å and 1 C at 1.51 Å (O–C–C 113°)", "H1, H2, H4, H8, H9, H11, H12, H13, H14 and H15": "1 C at 1.08 to 1.10 Å", "H3 and H6": "1 O at 0.97 to 0.98 Å, facing 1 O at 1.80 to 1.83 Å (O–H···O 172 to 177°)", "H5, H7 and H10": "1 O at 0.98 to 1.00 Å, facing 1 O at 1.62 to 1.73 Å (O–H···O 151 to 172°)", "O1 and O6": "2 C at 1.35 to 1.42 Å (118 to 121° apart)", "O2, O5 and O7": "1 H at 0.98 to 1.00 Å and 1 C at 1.35 to 1.41 Å", "O3": "1 C at 1.24 Å", "O4": "2 H at 0.97 and 0.98 Å (105° apart)", "Cl": "1 C at 1.81 Å"}, "lowest_mixture_of_other_formulas": [{"formula": "(H3O)Cl·3H2O", "space_group": "P2_1", "share_of_atoms": 0.389, "formation_energy_eV_per_atom": -1.045, "structure_is_by_analogy": true}, {"formula": "C", "share_of_atoms": 0.361}, {"formula": "H2O", "space_group": "R-3", "share_of_atoms": 0.25, "formation_energy_eV_per_atom": -1.067, "structure_is_from": "the Materials Project"}], "energy_above_that_mixture_meV_per_atom": 212}, "measured": ["Measured at an unlisted temperature: a = 5.024 Å, b = 5.568 Å, c = 12.881 Å, α = 99.39°, β = 94.68° and γ = 105.64° (Cai et al., Journal of natural products, 2018; COD 1553335). The relaxed volume is 5.1% smaller. In the measured cell, the relaxed fractional coordinates put every atom but H within 0.09 Å of its measured place, and every H within 0.28 Å. A measured place of H is often rough, above all where it was found with X-rays, which hardly see H and put it too near the atom that it is bonded to.", "Measured: volume 9.43 Å³/atom (293 K, diffraction)."], "notes_on_the_results": {"notes": ["DFT reaches this structure both by itself and after a learned potential has taken the relaxation's first steps. No distortion of lower symmetry was looked for, except any that an order of spins or orbitals brings, so the crystal may be unstable against one.", "Its volume ends 5% smaller than in the measured structure from which it began. The calculation leaves out thermal and zero-point expansion.", "The strongest bonds, judged by their lengths, form separate C₁₃H₁₃O₆Cl and H₂O groups, and the shortest contact between those is H–O at 1.70 Å. Between atoms other than H it is O–O at 2.69 Å.", "No moments survive from a start with parallel spins.", "The band gap is indirect, from the zone-boundary point k = (0, 0, 0.5) to the zone-boundary point k = (0.5, −0.5, 0.5). The least direct gap lies at the zone-boundary point k = (0.5, −0.5, 0.5). Here k is in the reciprocal axes of the conventional cell."]}, "run_times": {"relaxation_and_ground_state": ["The learned potential PET-MAD, first guess at the structure, which DFT may not use (36 atoms): 33 s on 4 vCPUs (AMD EPYC).", "r²SCAN+rVV10 single point, 2 runs (36 atoms, 32 k-points, spin-polarised): 13 s each on 16 vCPUs (AMD EPYC).", "r²SCAN+rVV10 relaxation, 5 runs (36 atoms): from 10 s (32 k-points, 2 steps) to 36 s (32 k-points, 13 steps) on 16 vCPUs (AMD EPYC), summing to 1.8 min.", "r²SCAN+rVV10 single point with band energies, 2 runs (36 atoms, 32 k-points): 17 s (bands at 45 k-points) and 34 s (bands at 136 k-points) on 16 vCPUs (AMD EPYC).", "Together these used 51 vCPU-minutes."]}}